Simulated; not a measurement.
{"subject": "A step of wet etching: the Si–H bond of SiH₃–H, attacked in water by F⁻ with NH₄⁺, with 3 further water molecules", "context": "The molecule can be a dissolved product of etching. The etchant is met in ammonium fluoride. Clusters and etchants are crossed systematically, so this needn't be a workable etch, and one step's rate isn't a film's etch rate.", "cluster_smiles": "[SiH3:1][H:2]", "etchant_smiles": "[F-:3].[NH4+]", "numbered_atoms": "1 is the centre, 2 leaves it, and 3 or an atom like it attacks. Protons on N, O, S and halogens are free to move, so the names are of the starting forms.", "total_charge": 0, "method": {"search": "A learned potential (OrbMol-v2), with a correction for the solvent that we fitted to DFT, searched at random for the complexes, intermediates and saddles, with protons passing directly or by way of the other molecules. It kept only paths on which the named etchant breaks the named bond, though a water may bind the centre too, and which leave the cluster's other bonds whole. So an attack by another of the molecules, on another bond or on a capping group may be faster. Most of that search ran on a quicker network that we taught to copy the potential, which then refined the lowest. All structures are closed shells, so no path by way of radicals, or of the solid's own electrons and holes, was searched.", "structures_and_vibrations": "B3LYP-D4 in PySCF, in a C-PCM continuum of water with SMD's radii (but at least 2 Å for metals), then converged the lowest candidates, followed each saddle downhill to both its ends by relaxations in short steps, and gave the vibrations, by differences of its forces. Its basis is def2-SVP on H to F, and def2-TZVP on heavier atoms without the main groups' f functions, with diffuse functions on N, chalcogens and halogens. Every structure, vibration and energy here is from DFT or beyond. ", "energies": "Final energies are single points by PySCF, in the def2-TZVPD basis with density fitting, in SMD's continuum of water at 25 °C, with SMD18's radii for Br and I and at least 2 Å for each metal. Elements past Kr have def2's scalar-relativistic core potentials, and there is no other relativity, no spin–orbit coupling and no counterpoise correction. The second continuum is C-PCM, with 1.2 times the van der Waals radii (1.32 Å for H, and at least 2.4 Å for metals) and no surface tensions. The values in a vacuum are on the same structures. There most ions with two or more negative charges don't bind their last electrons, which only the basis holds in. CCSD(T) is a composite estimate of its basis limit in a vacuum, with ωB97M-V's solvation energy added: Hartree–Fock in quadruple zeta, MP2's correlation extrapolated from triple and quadruple zeta (both by PySCF), and Psi4's DLPNO-CCSD(T) less its local MP2 in triple zeta, with its normal cut-offs, but for a tight one on pairs and looser ones on triples. The bases are jun-cc-pV(n+d)Z for H, B to F and Al to Cl, cc-pwCVnZ for the d block, and aug-cc-pwCVnZ less its highest diffuse shell for the heavier p block, with core potentials from Cu on. The d block's outer cores and the heavier p block's d shells are correlated, and other cores are frozen. On 14 small reactions of ours, the local approximation was 0.014 eV (0.6% of their mean size) from canonical CCSD(T) on average, and at most 0.04 eV (3%), and bound every complex a little too weakly.", "charges_and_bond_orders": "Charges, Wiberg's bond orders (both in intrinsic atomic orbitals) and frontier levels are ωB97M-V's in SMD. Atoms are numbered by their lines in that point's own structure, and angles are in degrees.", "free_energies": "A free energy adds to each method's energy the zero-point and thermal terms of a rigid rotor and harmonic oscillator, with Grimme's free-rotor entropy for soft modes, at 1 mol/L. Each state is the lowest arrangement that was found for it, with no symmetry number or entropy of conformers, so values are for one bond. Changes of conformer and of hydrogen bonds, the moves of protons away from an intermediate's centre or within the reactants' and products' complexes, and a metal's uptake of water are all taken to be fast.", "barriers_and_rates": "The barrier is the largest rise in free energy along the path, from the separate reactants, their complex, or any intermediate that is reached before that rise's top. B3LYP-D4, with estimated thermal terms, judges which minima off the path are so reached. But where such a minimum seemed deep enough to raise the barrier, and its way in lay within about 30 kJ/mol of that top, ωB97M-V at 25 °C settles it for all methods. Every method's barrier is along the path that is lowest by ωB97M-V, which needn't be its own lowest. Rates are Eyring's, with no tunnelling or recrossing. The continuum is that of pure water at 25 °C at every temperature, which is a rough stand-in for a hot or concentrated bath, and its own entropy is counted in the energy. Bringing molecules together costs a gas's entropy here, so a barrier from the separate reactants probably grows too fast with temperature, by roughly 15 kJ/mol in 100 K, and these rates give no reliable activation energy."}, "known_errors": "These calculations missed their check against measurements, in every method. On 31 measured rates of molecules in water, ωB97M-V's barriers are 13 kJ/mol (17%) off on average, which is over a hundredfold in rate. It orders 49 of 53 clearly different pairs of molecules' rates rightly, but its differences are about as far off as the measured ones are large. Against 19 etch rates of Si, Ge and their compounds, each taken as one site's barrier, it's 27 kJ/mol (30%) off, and orders only 16 of 21 clear pairs rightly, so it doesn't predict selectivities. Its 22 activation energies are 30 kJ/mol (51%) too low on average. No molecule tested an oxidation, fluoride's attack on Si, or any bond of Si or Ge but Si–O, and nothing tested HfO₂, ZrO₂, a low-k film or any III–V compound but AlN. For Si–Si and Si–H bonds, ωB97M-V's barriers are 4 kJ/mol (5%) off on average against five etch rates of silicon, in baths with no oxidant. In our own tests, three new searches in place of the one, with an earlier and less thorough way of following them up, moved 102 barriers by 4 kJ/mol (6%) on average, 13 of them by over 10, and by at most 26. Converging and vibrating the structures again in a triple-zeta basis on every atom moved 21 smaller cases' barriers by 1.2 kJ/mol (1.4%) on average, and by at most 4. The forces leave out the grid's response. Adding it, on a finer grid, moved 34 structures' free energies by 0.3 kJ/mol on average (0.4% of a typical barrier), and by at most 3.", "separate_reactants": {"about": "The zero of every level is the cluster alone at 1 mol/L, and the etchant together with its waters at 1 mol/L, each in the continuum. That leaves out the coming together of F⁻ and NH₄⁺ from a dilute bath, whose free energy is −6 kJ/mol by ωB97M-V at 1 mol/L, from three waters round each. The etchant's waters are arranged as in a further search, for forms with fewer hydrogen bonds, whose softer vibrations lower the free energy. ", "cluster": {"centre": "Si1", "centre's_charge": 0.59, "centre's_neighbours": [{"atoms": "Si1–H2", "group": "H, which leaves", "length_ang": 1.484, "bond_order": 0.97, "charge": -0.15}, {"atoms": "Si1–H3", "group": "H", "length_ang": 1.484, "bond_order": 0.97, "charge": -0.15, "angle_from_the_leaving_atom": 109}, {"atoms": "Si1–H4", "group": "H", "length_ang": 1.484, "bond_order": 0.97, "charge": -0.15, "angle_from_the_leaving_atom": 109}, {"atoms": "Si1–H5", "group": "H", "length_ang": 1.484, "bond_order": 0.97, "charge": -0.15, "angle_from_the_leaving_atom": 109}], "highest_filled_eV": -12.002, "lowest_empty_eV": 1.336}, "etchant_with_its_waters": {"molecules": "F⁻ + NH₄⁺ + 3 H₂O", "highest_filled_eV": -11.274, "imaginary_modes_counted_as_real_per_cm": ["50i", "33i", "23i", "15i"]}}, "mechanism": "associative: the centre takes a new group, and the bond breaks afterwards", "lowest_path_found": [{"point": "the reactants' complex", "molecules": "SiH₄ + F⁻ + NH₄⁺ + 3 H₂O", "free_energy_at_25_C_kJ_per_mol": {"ωB97M-V": 37.6, "PBE0-D3(BJ)": 33.6, "r²SCAN-D4": 35.6, "LC-ωPBE-D3(BJ)": 38.1, "CCSD(T)": 40.6, "ωB97M-V in C-PCM": 36.3}, "energy_without_thermal_terms_by_ωB97M-V_kJ_per_mol": -15.7, "centre": "Si1", "centre's_charge": 0.57, "centre's_neighbours": [{"atoms": "Si1–H2", "group": "H, which leaves", "length_ang": 1.484, "bond_order": 0.96, "charge": -0.14}, {"atoms": "Si1–H8", "group": "H", "length_ang": 1.482, "bond_order": 0.96, "charge": -0.14, "angle_from_the_leaving_atom": 109}, {"atoms": "Si1–H9", "group": "H", "length_ang": 1.482, "bond_order": 0.96, "charge": -0.15, "angle_from_the_leaving_atom": 109}, {"atoms": "Si1–H10", "group": "H", "length_ang": 1.484, "bond_order": 0.96, "charge": -0.15, "angle_from_the_leaving_atom": 109}]}, {"point": "saddle 1", "what": "Between the two ends of its descents, Si1–F3 forms.", "unstable_mode_per_cm": "94i", "that_mode_mostly_changes": ["Si1–F3"], "free_energy_at_25_C_kJ_per_mol": {"ωB97M-V": 71.2, "PBE0-D3(BJ)": 71.3, "r²SCAN-D4": 74.0, "LC-ωPBE-D3(BJ)": 76.8, "CCSD(T)": 79.1, "ωB97M-V in C-PCM": 65.1}, "energy_without_thermal_terms_by_ωB97M-V_kJ_per_mol": 10.8, "centre": "Si1", "centre's_charge": 0.64, "centre's_neighbours": [{"atoms": "Si1–H2", "group": "H, which leaves", "length_ang": 1.484, "bond_order": 0.94, "charge": -0.17}, {"atoms": "Si1–F3", "group": "F", "length_ang": 2.167, "bond_order": 0.18, "charge": -0.74, "hydrogen_bonds_accepted": 1, "angle_from_the_leaving_atom": 81}, {"atoms": "Si1–H8", "group": "H", "length_ang": 1.528, "bond_order": 0.86, "charge": -0.25, "angle_from_the_leaving_atom": 99}, {"atoms": "Si1–H9", "group": "H", "length_ang": 1.484, "bond_order": 0.94, "charge": -0.18, "angle_from_the_leaving_atom": 118}, {"atoms": "Si1–H10", "group": "H", "length_ang": 1.485, "bond_order": 0.93, "charge": -0.18, "angle_from_the_leaving_atom": 118}]}, {"point": "intermediate 1", "what": "an adduct", "molecules": "SiH₄F⁻ + NH₄⁺ + 3 H₂O", "free_energy_at_25_C_kJ_per_mol": {"ωB97M-V": 63.9, "PBE0-D3(BJ)": 60.2, "r²SCAN-D4": 62.1, "LC-ωPBE-D3(BJ)": 68.6, "CCSD(T)": 72.3, "ωB97M-V in C-PCM": 56.7}, "energy_without_thermal_terms_by_ωB97M-V_kJ_per_mol": 3.4, "centre": "Si1", "centre's_charge": 0.72, "centre's_neighbours": [{"atoms": "Si1–H2", "group": "H, which leaves", "length_ang": 1.574, "bond_order": 0.75, "charge": -0.3}, {"atoms": "Si1–F3", "group": "F", "length_ang": 1.884, "bond_order": 0.29, "charge": -0.69, "hydrogen_bonds_accepted": 1, "angle_from_the_leaving_atom": 179}, {"atoms": "Si1–H8", "group": "H", "length_ang": 1.492, "bond_order": 0.91, "charge": -0.2, "angle_from_the_leaving_atom": 93}, {"atoms": "Si1–H9", "group": "H", "length_ang": 1.492, "bond_order": 0.91, "charge": -0.19, "angle_from_the_leaving_atom": 93}, {"atoms": "Si1–H10", "group": "H", "length_ang": 1.492, "bond_order": 0.91, "charge": -0.2, "angle_from_the_leaving_atom": 93}]}, {"point": "saddle 2", "what": "Between the two ends of its descents, Si1–H2 breaks and H11 moves from N4 to H2.", "unstable_mode_per_cm": "700i", "that_mode_mostly_changes": ["N4–H11", "H2–H11"], "free_energy_at_25_C_kJ_per_mol": {"ωB97M-V": 99.1, "PBE0-D3(BJ)": 90.2, "r²SCAN-D4": 85.3, "LC-ωPBE-D3(BJ)": 105.3, "CCSD(T)": 106.0, "ωB97M-V in C-PCM": 90.1}, "energy_without_thermal_terms_by_ωB97M-V_kJ_per_mol": 50.8, "centre": "Si1", "centre's_charge": 0.93, "centre's_neighbours": [{"atoms": "Si1–H2", "group": "H₂, which leaves", "length_ang": 1.883, "bond_order": 0.3, "charge": -0.22}, {"atoms": "Si1–F3", "group": "F", "length_ang": 1.714, "bond_order": 0.46, "charge": -0.63, "hydrogen_bonds_accepted": 1, "angle_from_the_leaving_atom": 178}, {"atoms": "Si1–H8", "group": "H", "length_ang": 1.477, "bond_order": 0.92, "charge": -0.18, "angle_from_the_leaving_atom": 84}, {"atoms": "Si1–H9", "group": "H", "length_ang": 1.479, "bond_order": 0.91, "charge": -0.17, "angle_from_the_leaving_atom": 81}, {"atoms": "Si1–H10", "group": "H", "length_ang": 1.477, "bond_order": 0.92, "charge": -0.18, "angle_from_the_leaving_atom": 84}], "other_changing_bonds": [{"atoms": "H2–H11", "length_ang": 0.954, "bond_order": 0.51}, {"atoms": "N4–H11", "length_ang": 1.429, "bond_order": 0.34}], "other_imaginary_modes_counted_as_real_per_cm": ["11i"]}, {"point": "the products' complex", "molecules": "SiH₄OF⁻ + NH₄⁺ + H₂ + 2 H₂O", "free_energy_at_25_C_kJ_per_mol": {"ωB97M-V": -16.8, "PBE0-D3(BJ)": -8.4, "r²SCAN-D4": -17.1, "LC-ωPBE-D3(BJ)": -9.2, "CCSD(T)": -10.8, "ωB97M-V in C-PCM": -29.8}, "energy_without_thermal_terms_by_ωB97M-V_kJ_per_mol": -59.9, "centre": "Si1", "centre's_charge": 1.05, "centre's_neighbours": [{"atoms": "Si1–H2", "group": "H₂, which leaves", "length_ang": 3.798, "bond_order": 0, "charge": -0.0}, {"atoms": "Si1–F3", "group": "F", "length_ang": 1.848, "bond_order": 0.37, "charge": -0.67, "hydrogen_bonds_accepted": 1}, {"atoms": "Si1–O7", "group": "OH", "length_ang": 1.808, "bond_order": 0.52, "charge": -0.93, "hydrogen_bonds_accepted": 1}, {"atoms": "Si1–H8", "group": "H", "length_ang": 1.487, "bond_order": 0.89, "charge": -0.22}, {"atoms": "Si1–H9", "group": "H", "length_ang": 1.491, "bond_order": 0.88, "charge": -0.23}, {"atoms": "Si1–H10", "group": "H", "length_ang": 1.488, "bond_order": 0.9, "charge": -0.21}], "imaginary_modes_counted_as_real_per_cm": ["11i"]}], "barrier": {"at_25_C_kJ_per_mol": {"ωB97M-V": 99.1, "PBE0-D3(BJ)": 90.2, "r²SCAN-D4": 85.3, "LC-ωPBE-D3(BJ)": 105.3, "CCSD(T)": 106.0, "ωB97M-V in C-PCM": 90.1}, "range_over_the_methods_kJ_per_mol": 20.7, "that_range_as_percent_of_ωB97M-V's_barrier": 21, "by_ωB97M-V_it_runs": "from the separate reactants to saddle 2", "its_parts_by_ωB97M-V_kJ_per_mol": {"energy_in_a_vacuum": -61.6, "the_continuum": 112.4, "zero_point_energy": 1.8, "thermal_enthalpy": -4.0, "minus_T_times_entropy": 50.5}, "the_same_rise_by_the_structures'_B3LYP-D4_kJ_per_mol": 112.0}, "rates": [{"celsius": 25, "barrier_by_ωB97M-V_kJ_per_mol": 99.1, "log10_of_the_rate_per_second_with_1_mol_per_L_of_etchant_with_its_parts_together": {"ωB97M-V": -4.6, "PBE0-D3(BJ)": -3.0, "r²SCAN-D4": -2.2, "LC-ωPBE-D3(BJ)": -5.7, "CCSD(T)": -5.8, "ωB97M-V in C-PCM": -3.0}}, {"celsius": 80, "barrier_by_ωB97M-V_kJ_per_mol": 107.8, "log10_of_the_rate_per_second_with_1_mol_per_L_of_etchant_with_its_parts_together": {"ωB97M-V": -3.1, "PBE0-D3(BJ)": -1.8, "r²SCAN-D4": -1.0, "LC-ωPBE-D3(BJ)": -4.0, "CCSD(T)": -4.1, "ωB97M-V in C-PCM": -1.7}}], "net_reaction": {"about": "That bond's reaction with the neutral reagent, between separate molecules in the continuum with no explicit water, each at 1 mol/L but for water, which is pure. Against eight measured equilibria, ωB97M-V's net reactions are 28 kJ/mol (109%) too favourable for the four in which HF replaces a borate's OH, and 6 (47%) off on average for the rest. Against the NBS tables (Wagman et al., J. Phys. Chem. Ref. Data 11, Suppl. 2, 1982), ωB97M-V in SMD hydrates a lone HF 14 kJ/mol (43%) too weakly, and a water 4 kJ/mol (16%) too strongly, which by itself makes the side with HF too high.", "smiles": "F + [SiH4] >> F[SiH3] + [H][H]", "free_energy_at_25_C_kJ_per_mol": {"ωB97M-V": -87.5, "PBE0-D3(BJ)": -78.3, "r²SCAN-D4": -92.1, "LC-ωPBE-D3(BJ)": -82.3, "CCSD(T)": -87.3, "ωB97M-V in C-PCM": -92.0}, "energy_without_thermal_terms_by_ωB97M-V_kJ_per_mol": -84.5}, "starts_in_the_search": 11272, "series": ["Si–H, with H or SiH₃ on the centre, in which what changes is the number of SiH₃ groups on the centre", "Si–H, with H or GeH₃ on the centre, in which what changes is the number of GeH₃ groups on the centre", "Si–H, with H or OH on the centre, in which what changes is the number of OH groups on the centre", "Si–H, with H or F on the centre, in which what changes is the number of F groups on the centre", "Si–H, with H or NH₂ on the centre, in which what changes is the number of NH₂ groups on the centre", "Si–H, with H or CH₃ on the centre, in which what changes is the number of CH₃ groups on the centre", "SiH₃–H with each etchant"], "structures_ang": {"the separate cluster": ["Si 0.000 0.000 0.000", "H 0.096 1.354 0.601", "H 1.251 -0.303 -0.740", "H -0.196 -1.005 1.074", "H -1.151 -0.045 -0.936"], "the reactants' complex": ["Si 1.329 1.095 -1.709", "H 2.577 1.291 -2.488", "F 0.109 -0.700 1.903", "N -1.062 -1.898 -0.094", "O 2.689 -0.505 1.590", "O -2.485 0.462 -0.833", "O -1.145 1.496 1.320", "H 1.400 1.885 -0.457", "H 1.170 -0.343 -1.388", "H 0.170 1.551 -2.516", "H -0.390 -2.240 -0.788", "H -1.640 -1.136 -0.513", "H -0.546 -1.486 0.747", "H -1.665 -2.674 0.197", "H 3.089 -0.889 2.383", "H -0.620 0.685 1.579", "H -2.014 0.944 -0.105", "H -2.191 0.888 -1.652", "H 1.707 -0.588 1.733", "H -0.482 2.164 1.091"], "saddle 1": ["Si -2.177 1.057 0.722", "H -3.505 1.572 0.304", "F -2.178 0.384 -1.338", "N 0.183 -0.585 -1.782", "O 1.813 0.163 1.528", "O 0.421 -2.102 0.701", "O 2.044 1.445 -0.890", "H -2.182 1.536 2.173", "H -0.972 1.781 0.246", "H -2.048 -0.403 0.964", "H 0.310 -0.991 -2.713", "H -0.807 -0.188 -1.667", "H 0.330 -1.307 -1.057", "H 0.878 0.173 -1.624", "H 2.646 -0.101 1.946", "H 1.361 -0.682 1.298", "H -0.471 -2.101 1.085", "H 0.783 -2.980 0.899", "H 1.561 2.282 -0.810", "H 2.010 1.047 0.015"], "intermediate 1": ["Si -1.539 -0.653 -1.278", "H -1.419 -2.141 -0.779", "F -1.696 1.121 -1.892", "N 1.899 0.986 0.124", "O 0.124 2.811 -1.046", "O 0.694 -0.305 2.297", "O -0.218 -2.737 1.413", "H -0.096 -0.580 -1.652", "H -2.560 -1.009 -2.306", "H -1.968 -0.151 0.060", "H 1.251 1.706 -0.286", "H 2.769 1.434 0.430", "H 2.119 0.288 -0.594", "H 1.438 0.510 0.940", "H -0.294 3.409 -0.408", "H -0.603 2.213 -1.361", "H 0.357 -1.186 1.997", "H -0.092 0.173 2.602", "H 0.508 -3.337 1.182", "H -0.673 -2.553 0.557"], "saddle 2": ["Si 0.985 -0.520 1.524", "H 1.348 1.302 1.834", "F 0.700 -2.195 1.292", "N 0.130 2.716 0.353", "O -2.059 0.927 -0.735", "O -0.576 -0.739 -2.357", "O -0.445 -3.143 -1.029", "H 1.433 -0.213 0.151", "H 2.002 -0.653 2.590", "H -0.393 -0.146 1.905", "H 0.860 1.864 1.237", "H 0.145 -3.792 -1.441", "H 0.733 3.065 -0.396", "H -0.653 2.194 -0.068", "H -0.246 3.522 0.860", "H -2.258 0.419 0.066", "H 0.330 -0.396 -2.388", "H -1.532 0.308 -1.298", "H -0.496 -1.619 -1.914", "H -0.008 -2.902 -0.186"], "the products' complex": ["Si -1.507 -1.085 -0.604", "H 1.431 0.911 -1.947", "F -2.918 0.031 -0.185", "N 1.955 -0.922 0.467", "O -1.822 2.105 1.074", "O 0.859 1.528 1.363", "O -0.073 -2.151 -0.883", "H -1.228 -1.150 0.856", "H -0.971 0.025 -1.442", "H -2.486 -2.015 -1.230", "H 2.245 -1.493 1.267", "H 1.226 -1.447 -0.103", "H 2.776 -0.724 -0.114", "H 1.547 -0.021 0.813", "H -2.291 1.378 0.597", "H -1.935 2.888 0.514", "H 1.037 1.680 2.304", "H -0.107 1.715 1.254", "H 2.139 1.064 -2.182", "H 0.122 -2.317 -1.818"]}, "run_times": ["search by a learned potential (OrbMol-v2) plus a model of solvation, 2 runs (15 to 20 atoms): 397 to 1,626 s each on 16 vCPUs (AMD EPYC, Intel Xeon).", "convergence of saddles, with the descents to their ends, by B3LYP-D4 in C-PCM water, in PySCF, 3 runs (20 atoms): 312 to 623 s each on 4 vCPUs (Intel Xeon).", "relaxation of the lowest candidates by B3LYP-D4 in C-PCM water, in PySCF, 8 runs (2 to 20 atoms): 12 to 343 s each on 4 vCPUs (AMD EPYC, Intel Xeon).", "vibrations by B3LYP-D4 in C-PCM water, in PySCF, 5 runs (20 atoms): 151 to 220 s each on 16 vCPUs (AMD EPYC).", "def2-TZVPD single points in PySCF, in four functionals in SMD water, and in ωB97M-V also in C-PCM and a vacuum, 12 runs (2 to 20 atoms): 5 to 491 s each on 4 vCPUs (AMD EPYC, Intel Xeon).", "search by a learned potential (OrbMol-v2) plus a model of solvation, 4 runs (2 to 5 atoms): 11 to 16 s each on 4 vCPUs (AMD EPYC).", "vibrations by B3LYP-D4 in C-PCM water, in PySCF, 5 runs (2 to 15 atoms): 4 to 250 s each on 4 vCPUs (AMD EPYC)."]}